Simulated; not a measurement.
{"formula": "Cu3AsS4", "space_group": "P-43m", "property": "surface energy and work function", "of": {"face": "(1 1 1)", "terminations": ["4 S, with Cu3As at 0.76 Å beneath it as cut", "Cu3As, with 4 S at 0.76 Å beneath it as cut"]}, "method": {"name": "r²SCAN on a slab", "program": "dft", "known_error": "In our r²SCAN tests, work functions were 0.2 eV too low on average and up to 0.7 (37 faces of 16 crystals), and five elements' mean surface energies within 21% of measurement; compounds' are untested."}, "notes": ["The surface stress is rough: in our test on one face of a metal, it went from 0.8 to 1.9 N/m with the mesh and the thickness.", "The cut breaks 6.3 Cu–S (2.27 Å) and 2.1 As–S (2.30 Å) bonds per nm², for the two new faces together.", "The slab's two sides differ, so its energy and stress are their means, and any pair of numbers is in the order of the terminations.", "The slab is bare and stoichiometric. A learned potential (PET-OMat) chose its cut and starting positions, from which r²SCAN relaxed it, with its middle held. A reconstruction may have been missed, and no other thickness was tried.", "The remaining notes are on the crystal's structure and ground state.", "A real form can lie above another if it is made at high pressure or temperature. DFT can also misrank two forms, as r²SCAN puts rutile above anatase, and hcp Co above bcc.", "r²SCAN puts Cu's and Ag's filled d levels too high, so such a compound's gap is typically 0.6 to 1.1 eV too narrow, and can close."], "caution": "Some of these results are doubtful; see the notes after them.", "values": {"mean_surface_energy_J_per_m2": 0.34, "work_function_eV": [5.97, 4.3], "mean_tensile_surface_stress_averaged_over_directions_N_per_m": 0.6, "outer_atoms_move_out_from_slab_middle_A": [{"S": {"least": -0.11, "greatest": 0.01}}, {"Cu": -0.49, "As": 0.28}]}, "structure": {"cell": {"a": 5.259}, "sites": [["Cu", "3c", 0, 0.5, 0.5], ["As", "1a", 0, 0, 0], ["S", "4e", 0.2525, 0.2525, 0.2525]], "relaxed_in": "r²SCAN", "starting_structure": "a calculated one from the Materials Project", "slab": {"atoms": 32, "thickness_A": 12.1, "surface_cell": {"a": 7.44, "b": 7.44, "gamma": 60.0}}}, "ground_state": {"method": "r²SCAN", "program": "dft", "energy_above_hull_meV_per_atom": 37, "magnetic_order": "none"}, "notes_on_the_results": {"notes": ["The atoms of so soft a crystal can stay where the learned potential left them, with forces under the limit, so the outer atoms' moves are unsure.", "The remaining notes are on the crystal's structure and ground state.", "Another structure of this formula, one built by analogy with a form of Cu₃SbS₄, in space group I-42m, lies 14 meV per atom below the crystal."]}, "run_times": {"this_property": ["The learned potential PET-OMat, first guess at the structure, which DFT may not use (8 atoms): 9 s on 4 vCPUs (AMD EPYC).", "The learned potential PET-OMat, screening and relaxations of candidate slabs, 3 runs (at most 112 atoms): from 34 s (1 face) to 2.8 min (9 faces) on 16 vCPUs (AMD EPYC), summing to 4.2 min.", "r²SCAN relaxation in a fixed cell, 3 runs (cell with vacuum, 5 steps): from 19 s (24 atoms, 49 k-points) to 48 s (24 atoms, 35 k-points) on 16 vCPUs (AMD EPYC), summing to 98 s.", "r²SCAN single point, 3 runs (cell with vacuum): from 27 s (24 atoms, 121 k-points) to 50 s (24 atoms, 88 k-points) on 16 vCPUs (AMD EPYC), summing to 1.8 min.", "r²SCAN single point, 3 runs (8 atoms): from 31 s (1,573 k-points) to 84 s (1,584 k-points) on 4 vCPUs (AMD EPYC), summing to 3.1 min.", "Together these used 2.3 vCPU-hours.", "These runs were for 3 cuts of its faces together."]}}